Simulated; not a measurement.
{"formula": "Ir(HF2)F4", "space_group": "C2/m", "property": "a calculation that gave no result", "of": {"calculation": "magnetocrystalline anisotropy", "settings": {"functional": "r2SCAN", "self-consistent": false}}, "method": {"name": "magnetocrystalline anisotropy, for the crystal as relaxed in r²SCAN+rVV10", "program": "dft"}, "notes": ["The remaining notes are on the crystal's structure and ground state.", "Without a U, the gap in r²SCAN+rVV10 of a compound with moments on an open d shell can be several times too narrow.", "The magnetic orders were compared without spin–orbit coupling, which is strong on Ir, and can change which is lowest.", "r²SCAN+rVV10 can choose the wrong magnetic order, or give one to a crystal that really has none."], "caution": "The crystal's structure or ground state is in some doubt; see the notes after the results.", "structure": {"cell": {"a": 4.995, "b": 8.357, "c": 5.288, "beta": 118.26}, "sites": [["Ir", "2a", 0, 0, 0], ["H", "2c", 0, 0, 0.5], ["F", "4i", 0.1752, 0, 0.7385], ["F", "8j", 0.235, 0.34, 0.7735]], "relaxed_in": "r²SCAN+rVV10", "starting_structure": "a calculated one from the Alexandria database"}, "ground_state": {"method": "r²SCAN+rVV10", "program": "dft", "energy_above_hull_meV_per_atom": 29, "magnetic_order": "antiferromagnetic"}, "notes_on_the_results": {"notes": ["The anisotropy is not settled, since second variation couldn't be solved, and self-consistent runs alone aren't made for an order of so low a symmetry. The finest k-mesh has 90 points, with a smearing of 0.05 eV.", "The remaining notes are on the crystal's structure and ground state.", "By the formula's charges, its Ir has four 5d electrons, and in an octahedron spin–orbit coupling usually leaves such an ion with no moment (J = 0). So the real crystal may well have no moments on Ir, and no order of them. In our tests K₂OsBr₆ and Ba₂YIrO₆ kept their moments even with the coupling, though both are really non-magnetic (Warzanowski et al., doi:10.1103/PhysRevB.108.125120, 2023; and Hammerath et al., arXiv:1707.06027, 2017)."]}, "run_times": {"this_calculation": ["r²SCAN single point with force-theorem magnetic anisotropy, stopped by an error (16 atoms, 90 k-points, spin-polarised): 23 s on 16 vCPUs (Intel Xeon).", "r²SCAN single point (16 atoms, 90 k-points, spin-polarised): 8 s on 16 vCPUs (Intel Xeon).", "pymatgen, Ewald sums of magnetic dipoles: 1 s on 4 vCPUs (Intel Xeon).", "Together these used 8.3 vCPU-minutes."]}}